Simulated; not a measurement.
{"formula": "SrAl2(PO4)2F2", "space_group": "P2_12_12_1", "property": "spin–orbit splittings at the band edges", "method": {"name": "r²SCAN with spin–orbit coupling", "program": "dft", "known_error": "In our tests on 11 semiconductors with no atom heavier than tellurium, r²SCAN's split-off energies were typically 5% under the measured ones (in Carrier and Wei, arXiv:cond-mat/0403409), while its gaps are usually too narrow, and its spin splittings have had only one test against measurement (Sakano et al., arXiv:1205.3005)."}, "notes": ["The bands, and so the gap, were made self-consistent with spin–orbit coupling, with no atom moved.", "Coordinates of k are in the reciprocal axes of the conventional cell.", "The remaining notes are on the crystal's structure and ground state.", "The gap in r²SCAN is typically 20 to 30% too narrow, by our tests."], "structure": {"cell": {"a": 4.668, "b": 12.029, "c": 12.206}, "sites": [["Sr", "4a", 0.2473, 0.0042, 0.2633], ["Al", "4a", 0.0054, 0.1439, 0.5021], ["Al", "4a", 0.2475, 0.2499, 0.1067], ["P", "4a", 0.0278, 0.5345, 0.4993], ["P", "4a", 0.2459, 0.2599, 0.7165], ["O", "4a", 0.0118, 0.8058, 0.7188], ["O", "4a", 0.0324, 0.7936, 0.2933], ["O", "4a", 0.092, 0.1055, 0.0948], ["O", "4a", 0.0983, 0.6045, 0.6026], ["O", "4a", 0.1305, 0.6424, 0.1494], ["O", "4a", 0.1506, 0.1618, 0.644], ["O", "4a", 0.2003, 0.9518, 0.9593], ["O", "4a", 0.214, 0.5262, 0.9528], ["F", "4a", 0.0165, 0.2919, 0.9937], ["F", "4a", 0.2145, 0.2632, 0.4614]], "relaxed_in": "r²SCAN", "starting_structure": "a measured one from the Crystallography Open Database"}, "values": {"r²SCAN_gap_without_the_coupling_eV": 6.32, "r²SCAN_gap_with_the_coupling_eV": 6.32, "valence_top_at": "near k = (0, 0.42, 0.02)", "conduction_bottom_at": "Γ", "valence_spin_splitting_meV": 2, "conduction_spin_splitting_meV": 0, "conduction_spin_splitting_coefficient_α_eV_Å": "under 0.05"}, "ground_state": {"method": "r²SCAN", "program": "dft", "energy_above_hull_meV_per_atom": 0, "magnetic_order": "none"}, "notes_on_the_results": {"notes": ["Without the coupling, neither edge is a threefold level that lies clear of the other bands, so no split-off energy is given.", "Spins at the valence edge: the band's two branches lie 1.8 meV apart. The edge lies 0.045 Å⁻¹ from the zone-boundary point k = (0, 0.5, 0), where time reversal makes them meet, and under 1 meV higher than the band there. At that point the level is fourfold, or nearly, so no one linear coefficient describes it.", "Spins at the conduction edge: the band's two branches lie within 1 meV of each other. Near Γ they have no splitting that is linear in k, or one with a coefficient under 0.05 eV Å."]}, "run_times": {"this_property": ["r²SCAN+SOC single point with band energies (60 atoms, 12 k-points, with a search for the band edges over many further k-points): 9.3 min on 16 vCPUs (AMD EPYC)."]}}